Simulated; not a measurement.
{"fragment": "cyclo[CH2CH2CH2CH2CH2CH2]", "formula": "C6H12", "face": "Ir(211)", "about": "Part of a network of reactions for the thermal atomic layer deposition of Ir on itself. The slab was cut from the crystal at rev-vdW-DF2's lattice (a = 3.859 Å), and is 8.5 Å thick, with its lowest 50% of atoms held. It has (111) terraces three atoms wide, between (100) steps. In rev-vdW-DF2's tests of this slab with Cl, CO and an adatom, a finer k-mesh than the energies' moved an energy of adsorption by up to 0.008 eV (0.4%), a wider cell (where the site was the same) by 0.009 eV (0.5%), and more held layers by 0.02 eV (1.2%), where the percentages are of those energies' mean size.", "method": "Plane-wave PAW DFT. rev-vdW-DF2 made the structures and vibrations, from starts that learned potentials proposed, and r²SCAN+rVV10, optB88-vdW and RPBE are single points on those structures. optB88-vdW is close kin to rev-vdW-DF2, so their agreement shows little, and RPBE has no dispersion, so it binds large fragments too weakly. A star marks what is adsorbed. Each fragment is alone in its cell on a clean face, where a film that grows is crowded and rough. Energies are electronic, with no zero-point energy unless they say so. The slab is Ir72, with its lowest 36 atoms held, in a cell of 1.09 nm² by 27.5 Å, with a dipole correction. Its k-mesh is 2×2 shifted for structures and 3×3 shifted for energies, which are extrapolated from a Gaussian smearing of 0.2 eV. Each energy had a search for lower electronic states. rev-vdW-DF2's also tested for a magnet, and the other methods have spin only where it found one. Free molecules and solids were relaxed in rev-vdW-DF2 too, in cells and meshes of their own, and each method has one cutoff for them and the slab. Atoms count as bonded within 1.22 times the sum of their covalent radii plus 0.1 Å, and hollows of different stacking aren't told apart. Wavenumbers are with the slab held still, so by the reduced mass the stretch of a bond to one of its atoms is too low, by up to about half where that atom is much the lighter.", "search": "The learned potential PET-MAD relaxed 112 starts, which were made by docking it at random sites. It then tried 96 changes to the lowest. Another learned potential relaxed 144 more starts. DFT relaxed 5 of the proposed structures.", "known_errors": ["Against 9 binding energies of H, O and small molecules on Ru, Rh and Ir, derived from measurements, the mean absolute error was 0.33 eV (29% of the mean size) in rev-vdW-DF2, 0.49 (43%) in r²SCAN+rVV10, 0.33 (29%) in optB88-vdW and 0.29 (25%) in RPBE. In rev-vdW-DF2, all of them were too strong. RPBE's error is mostly that of NH₃ and two alkanes, which it binds too weakly or not at all. In rev-vdW-DF2, 7 differences between them of over 0.2 eV (0.61 on average) were 25% off, and 100% had the right sign. So rev-vdW-DF2 missed our pass mark (0.2 eV and 25%, with differences under 50% off and 85% right in sign). Trends between faces are barely tested. No measured case had a halogen, a precursor or a large ligand, or was on Mo or a compound.", "A random 75 early fragments were searched again, about three times as hard and from another seed. In rev-vdW-DF2 that found a state over 0.1 eV lower (3% of a mean formation energy) in 6 of them, by at most 0.8 eV. The larger ones among them had had about 50 to 65 starts on PET-MAD, where later ones have 112."], "adsorption_energy_eV": {"reaction": "cyclo[CH2CH2CH2CH2CH2CH2](g) → cyclo[CH2CH2CH2CH2CH2CH2]*", "rev-vdW-DF2": -0.83, "r²SCAN+rVV10": -1.05, "optB88-vdW": -0.91, "RPBE": 0.16, "range": "1.21 eV, 164% of their mean size (0.22 eV without RPBE)", "signs": "differ, but only by RPBE's"}, "formation_energy_eV": {"reaction": "6 CH4(g) → cyclo[CH2CH2CH2CH2CH2CH2]* + 6 H2(g)", "rev-vdW-DF2": 2.98, "r²SCAN+rVV10": 3.3, "optB88-vdW": 2.91, "RPBE": 4.88, "range": "1.97 eV, 56% of their mean size (0.39 eV without RPBE)", "signs": "agree"}, "desorption": {"about": "Whole, by detailed balance with an ideal gas, assuming that every collision sticks with no barrier, on 15 sites a nm². It may react sooner. The adsorbate's atoms vibrate harmonically on a rigid slab, with imaginary modes and those under 50 cm⁻¹ raised to that, which understates the entropy of what is loosely bound.", "°C": [200, 300, 400], "rev-vdW-DF2_zero_point_change_on_adsorbing_eV": -0.09, "free_energy_of_adsorption_at_10_Pa_eV": {"rev-vdW-DF2": [0.23, 0.46, 0.69], "r²SCAN+rVV10": [0.02, 0.25, 0.47], "optB88-vdW": [0.15, 0.38, 0.61]}, "log10_rate_constant_per_s": {"rev-vdW-DF2": [6.4, 8.0, 9.0], "r²SCAN+rVV10": [4.1, 6.1, 7.4], "optB88-vdW": [5.6, 7.3, 8.4], "range": [2.3, 1.9, 1.6]}, "unbound_at_this_structure_or_too_weakly_bound_for_a_rate_in": ["RPBE"]}, "in_rev-vdW-DF2": {"bonded": "no bond to the slab", "bonds_to_the_slab_Å": "none, and the nearest contact is 2.00 Å", "own_bonds_Å": {"C1–C4": 1.52, "C4–H5": 1.15, "C4–C7": 1.52, "C7–C10": 1.53, "C10–C13": 1.53, "C1–C16": 1.52, "C13–C16": 1.52, "C16–H18": 1.15}, "bader_charge_e": 0.12, "bader_charges_e": {"C1": 0.05, "C4": 0.03, "C7": 0.04, "C10": 0.03, "C13": 0.04, "C16": 0.03}, "work_function_eV": {"clean": 5.53, "with_it": 4.63}, "largest_move_of_a_slab_atom_Å": 0.03, "wavenumbers_cm-1": "34 40 53 70 111 123 240 243 371 427 428 505 740 752 792 846 849 858 860 974 1001 1014 1021 1078 1098 1104 1126 1192 1222 1240 1275 1284 1287 1305 1314 1322 1341 1343 1414 1418 1420 1432 2371 2412 2871 2899 2900 2907 2959 2959 2962 2973 2981 2982", "poses_and_their_eV_above_it_on_the_structures_mesh": [["no bond to the slab", 0.0], ["H to 1 Ir", 0.06], ["no bond to the slab", 0.06]], "structure_Å": "C1 0.00 0.00 3.61; H2 0.08 0.09 4.71; H3 -0.67 -0.85 3.41; C4 -0.58 1.30 3.07; H5 -0.76 1.15 1.94; H6 -1.59 1.50 3.47; C7 0.35 2.49 3.22; H8 -0.08 3.38 2.73; H9 0.44 2.73 4.29; C10 1.74 2.20 2.64; H11 2.42 3.05 2.82; H12 1.66 2.09 1.54; C13 2.34 0.91 3.21; H14 2.56 1.04 4.28; H15 3.30 0.69 2.71; C16 1.39 -0.27 3.06; H17 1.82 -1.21 3.46; H18 1.28 -0.48 1.93"}, "run_times": ["a search for a fragment's poses with the learned potential PET-MAD (90 atoms): 571 s on 16 vCPUs (Intel Xeon).", "relaxations with a learned potential, and not DFT (90 atoms): 26 s on one shared H100.", "rev-vdW-DF2 relaxation of a slab, 6 runs (72 to 90 atoms): 37 to 844 s each on 16 vCPUs (AMD EPYC, Intel Xeon).", "rev-vdW-DF2 single point on a slab, with a search for lower electronic states, 3 runs (72 to 90 atoms): 43 to 546 s each on 16 vCPUs (AMD EPYC, Intel Xeon).", "r²SCAN+rVV10 single point on a slab, with a search for lower electronic states, 2 runs (72 to 90 atoms): 302 to 368 s each on 16 vCPUs (AMD EPYC, Intel Xeon).", "optB88-vdW single point on a slab, with a search for lower electronic states, 2 runs (72 to 90 atoms): 76 to 103 s each on 16 vCPUs (AMD EPYC, Intel Xeon).", "RPBE single point on a slab, with a search for lower electronic states, 2 runs (72 to 90 atoms): 48 to 53 s each on 16 vCPUs (AMD EPYC).", "rev-vdW-DF2 force constants of an adsorbate by finite differences in the DFT code, 3 runs (90 atoms): 739 to 2,420 s each on 16 vCPUs (AMD EPYC, Intel Xeon)."]}